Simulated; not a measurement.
{"formula": "Ti4NiIr3", "space_group": "I4/mmm", "property": "plasma frequency and Fermi velocity", "method": {"name": "r²SCAN", "program": "The DFT code and BoltzTraP2 26.3.1", "known_error": "In our tests on 28 metals, its plasma frequencies missed the measured ones by 13% in the median and were mostly too high, most of all in the magnets Fe and FeSn, at 1.7 and 2.6 times the measured."}, "notes": ["BoltzTraP2 interpolated the bands from 234 irreducible k-points. The sums over the Fermi surface are at 300 K, without spin–orbit coupling. The plasma frequency is Drude's, unscreened. All electrons are taken to have one mean free path λ, which isn't calculated. Correlations that make electrons heavier are left out.", "These are the figures of the magnetic order that is given, and can change much with that order."], "caution": "The crystal's structure or ground state is in some doubt; see the notes after the results.", "structure": {"cell": {"a": 4.144, "c": 13.539}, "sites": [["Ti", "8g", 0, 0.5, 0.123], ["Ni", "2a", 0, 0, 0], ["Ir", "2b", 0, 0, 0.5], ["Ir", "4e", 0, 0, 0.2477]], "relaxed_in": "r²SCAN", "starting_structure": "a calculated one from the Alexandria database"}, "values": {"plasma_frequency_eV": 3.69, "rms_fermi_velocity_1e5_m_per_s": 2.68, "resistivity_times_mean_free_path_1e-16_ohm_m2": 10.4, "lowest_plasma_frequency_eV": 3.54, "highest_plasma_frequency_eV": 3.97, "resistivity_times_mean_free_path_along_best_axis_1e-16_ohm_m2": 9.54, "resistivity_times_mean_free_path_along_worst_axis_1e-16_ohm_m2": 10.9}, "ground_state": {"method": "r²SCAN", "program": "dft", "energy_above_hull_meV_per_atom": 47, "magnetic_order": "antiferromagnetic", "kind_of_order_is_decided_in_this_method": false}, "notes_on_the_results": {"notes": ["The plasma frequency is 3.54 eV in the ab plane and 3.97 along c, with a root mean square of 3.69. On their own k-mesh, these sums have 1.06 states per eV and atom at the Fermi level.", "The resistivity times λ is 10.9 × 10⁻¹⁶ Ω m² in the ab plane and 9.54 along c, with a harmonic mean of 10.4.", "The remaining notes are on the crystal's structure and ground state.", "The magnetic order is undecided, since the lowest states are too close to rank with confidence. DFT often gives a metal weak moments that the real one lacks, so this one's may not be real."]}, "run_times": {"this_property": ["r²SCAN single point with band energies, 5 runs (16 atoms, 392 k-points, spin-polarised): from 21 s (bands at 45 k-points) to 68 s (bands at 234 k-points) on 16 vCPUs, summing to 4.0 min.", "BoltzTraP2, band interpolation and Boltzmann transport, 3 runs (16 atoms, 32 bands): from 4 s (45 irreducible k-points) to 5 s (234 irreducible k-points) on 4 vCPUs (AMD EPYC), summing to 14 s.", "Together these used 65 vCPU-minutes."]}}